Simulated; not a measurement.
{"formula": "Ca2Al2O5", "space_group": "Fmmm", "property": "elastic stiffness", "method": {"name": "r²SCAN, from the stresses under strains of about 1% with the atoms relaxed, at 0 K", "program": "dft", "known_error": "In our tests of r²SCAN on semiconductors and insulators without moments, the bulk modulus was typically 6% from the measured one (167 crystals), and the shear modulus 4%, mostly too high (57)."}, "notes": ["The constants are the independent ones, in Voigt's notation, with x along a and y in the plane of a and b.", "The first three moduli are a polycrystal's, as Hill's means of Reuss's and Voigt's bounds, and they give the sound speeds and the Debye temperature. The hydrostatic bulk modulus is a single crystal's, in the limit of zero pressure. The minimum conductivity is Cahill's estimate of what vibrations alone would carry in the same solid fully disordered, at high temperature, and isn't the crystal's.", "An elastically stable crystal can still have unstable vibrations.", "The remaining notes are on the crystal's structure and ground state.", "The crystal lies 28 meV per atom above another structure of this formula, a measured one (COD 9002389) in space group Ima2.", "The gap in r²SCAN is typically 20 to 30% too narrow, by our tests."], "values": {"bulk_modulus_GPa": 147, "shear_modulus_GPa": 76.3, "young_modulus_GPa": 195, "poisson_ratio": 0.28, "elastically_stable": true, "elastic_constants_GPa": {"C11": 249, "C12": 76.0, "C13": 119, "C22": 198, "C23": 131, "C33": 246, "C44": 103, "C55": 106, "C66": 70.3}, "density_g_per_cm3": 3.47, "hydrostatic_bulk_modulus_GPa": 144, "bulk_modulus_bounds_GPa": [144, 149], "shear_modulus_bounds_GPa": [72.1, 80.4], "universal_anisotropy_index": 0.61, "bulk_over_shear_modulus": 1.92, "young_moduli_along_x_y_z_GPa": [191, 128, 139], "linear_compressibilities_along_x_y_z_per_TPa": [2.47, 3.39, 1.07], "longitudinal_sound_speed_km_per_s": 8.46, "transverse_sound_speed_km_per_s": 4.68, "mean_sound_speed_km_per_s": 5.22, "debye_temperature_K": 691, "minimum_lattice_thermal_conductivity_W_per_m_K": 2.0}, "measured": ["Measured on Ca2Al2O5 (Ima2): density 3.481 g/cm³ (X-ray density).", "Measured on Ca2Al2O5 (orthorhombic, Ima2): density 3480 kg/m³ (prepared at 2500 MPa, X-ray density)."], "structure": {"cell": {"a": 7.439, "b": 7.616, "c": 14.447}, "sites": [["Ca", "16m", 0, 0.227, 0.1437], ["Al", "8d", 0.25, 0, 0.25], ["Al", "8g", 0.3232, 0, 0], ["O", "8f", 0.25, 0.25, 0.25], ["O", "8h", 0, 0.3356, 0], ["O", "8i", 0, 0, 0.2619], ["O", "16n", 0.2185, 0, 0.1082]], "relaxed_in": "r²SCAN", "starting_structure": "a calculated one from the Alexandria database"}, "ground_state": {"method": "r²SCAN", "program": "dft", "energy_above_hull_meV_per_atom": 28, "magnetic_order": "none"}, "run_times": {"this_property": ["r²SCAN relaxation in a fixed cell for the elastic constants, 7 runs (18 atoms, 96 k-points): from 7 s (2 steps) to 20 s (4 steps) on 16 vCPUs (AMD EPYC), summing to 88 s."]}}